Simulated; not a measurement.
{"film": "Ni", "face": "Ni(111)", "precursor": "NiCp(NO)", "co_reactants": ["O2", "H2"], "abbreviations": {"CpH": "cyclopentadiene, C5H6", "Cp": "cyclopentadienyl, C5H5"}, "about": "A calculated cycle of thermal atomic layer deposition (ALD), in growth on one face of the film itself, so it says nothing of nucleation on another material. Its values are calculated, and use a measurement only where they say so. The precursor and the process may never have been tried, and volatility wasn't calculated. * marks an adsorbed species, (g) a gas and (s) a solid. Formulas show which atoms are joined, and no multiple bonds.", "caveat": "In rev-vdW-DF2's tests of this slab with Cl, CO and an adatom, a finer k-mesh than the energies' moved an energy of adsorption by up to 0.01 eV (0.8%), a wider cell (where the site was the same) by 0.007 eV (0.4%), and more held layers by 0.01 eV (0.6%), where the percentages are of those energies' mean size. r²SCAN+rVV10 makes the clean slab a stronger magnet than rev-vdW-DF2 does (0.81 μB an atom against 0.65), and can stand apart on it: counted from CH₄ and H₂, it puts a C atom 0.48 eV higher, against at most 0.13 on the pure metals without spin.", "series": ["Thermal ALD on Ni(111) with O2 and then H2, in which the metal's precursor changes", "Thermal ALD on Ni(111) from NiCp(NO), in which the co-reactant changes", "Thermal ALD from NiCp(NO) and O2 and then H2, in which the film or its face changes"], "conditions": "NiCp(NO) at 10 Pa for 2 s, then O2 at 100 Pa for 10 s, then H2 at 100 Pa for 10 s, each followed by 5 s in vacuum.", "method": {"slab": "The slab was cut from the crystal at rev-vdW-DF2's lattice (a = 3.497 Å), and is 6.1 Å thick, with its lowest 50% of atoms held. It's a magnet in rev-vdW-DF2, with up to 0.7 μB on an atom, and the learned potentials that proposed its structures take no spin.", "dft": "Plane-wave PAW DFT in our DFT code. Each adsorbed fragment and each step was calculated alone on a slab about 11 to 14 Å wide. Learned potentials proposed poses and paths, and rev-vdW-DF2 gave the structures and the adsorbates' harmonic vibrations. r²SCAN+rVV10, optB88-vdW and RPBE are single points on those. optB88-vdW is close kin to rev-vdW-DF2, so their agreement shows little. RPBE has no dispersion, and can leave a molecule unbound on those structures, which acts as a false barrier to its landing, so its kinetics means little for bulky precursors.", "network": "The steps were listed by rule: the loss of each ligand, the scissions of small fragments, chosen transfers of H and of ligands, and the ways to volatile products. A step outside that list may be faster. A metal complex or silane that any of our cycles doses is taken only in the pose in which it lands, even where a step makes it on the face. Some have a form that is lower by 0.2 to about 2 eV, so such a step can be far too slow. A larger ligand breaks down only by the one or two routes that a rough search with the learned potential PET-MAD found easiest, and takes H in one order. That choice matters: for one Ru precursor, adding other cycles' carbon fragments cut the growth 7 to 600 times, and the precursor's own deposition thousands of times.", "rates": "Harmonic transition-state theory, on the adsorbates' own modes less a saddle's lowest, with those under 50 cm⁻¹ raised to that, and ideal gases with their full entropy. There's no tunnelling, and equivalent paths count once. Diffusion and a molecule's landing in its adsorbed state are assumed to have no barrier. An atom joins or leaves a solid, with no barrier, as a bare adatom. On a flat face a lone one usually lies well above the solid, so the last ligand may leave more easily at a real step or island. A metal atom can also do so with one of the face's O, as at a kink, and in a further run with one halogen. Either can give etching, which may or may not be real. Where DFT's layers of a compound film's own elements, or of Al or Zn, gather into islands, atoms also pass straight between those and the solids, which can speed etching as well as growth, though a step's values are a lone adatom's. Other atoms first have to leave theirs.", "simulation": "Our own mean-field rate equations, with 15 sites a nm² and nothing fitted to measurements, ran from the clean face for up to 100 cycles. Residues can go on building up for thousands, so even a growth that isn't marked as still changing may later fall, or stop. By-products never return, one with a metal, Si or B but no C or H leaves no faster than its vapour pressure in that functional allows (where it isn't also a reactant, and the calculated solids and 100 Pa of O2 can make it up; RPBE's is often many powers of ten above the others', and can give false etching), and the face keeps its structure. In a cycle, residues stay on top and block the face, and a solid that their chemical potentials favour is only noted. The precursor was also run by itself, on the steps that all its cycles on this face share, and once more with its metal's carbides, nitrides, oxides and phosphides free to grow and one atomic layer of the film within reach. Any carbon of its own can also become graphite, with no barrier, in a third such run, and in no other. In those three its own O, and its N except on a nitride, are crowded as its other fragments are. No other solid has a surface of its own, so the model can miss the growth of an oxide that ends a real window. The cycles ended sooner only where they repeated exactly, or were very slow to integrate. Any others are marked as still changing if their deposit varied by over 5% plus 0.005 atoms a nm² in the last 30, unless they swing. A swing's mean can depend on the time steps. Bare foreign adatoms that are under 1e-20 a site name no solid, unless the face also holds islands of them, or bare carbon chains.", "crowding": "A fragment's binding weakens as in DFT's layers of it, or of one with the same two or more atoms other than H, and steeply beyond the densest, which a small cell can make too sharp for a large ligand. Any other, and NH3, is raised by the layer's spreading pressure times its van der Waals footprint, and if it's volatile by at most its binding. Any attraction in DFT's layers is left out, unless single atoms gather into islands. A gas with a calculated vapour pressure counts as volatile above 1e-4 Pa, a sharp switch that can itself start or stop the growth. Only this cycle's own layers lend their curves, so another cycle on this face may crowd the same fragment differently. A molecule that may lie on top of the layer takes almost no room, so one that evaporates slowly can pile up past a layer. A metal complex's saddle is raised as its reactants are, and any other by the mean of its two sides. There are no hydrogen bonds between unlike species, so NH3 and H2O are hindered too much. In 5678 of our rev-vdW-DF2 calculations of a fragment or a saddle in a layer of another, made after this rule was chosen, the mean rise was 0.52 eV, and 0.80 eV by this rule, whose mean error was 0.50 eV (77% of the rises' mean size). 40% of those layers were of O, CO, Cl or F, and 75% on pure metals. A full layer can jam, since a step's products need their whole size in it, which can give a false lack of growth. Growth can be very sensitive to those sizes: making one residue 7% smaller cut one cycle's a hundredfold, and giving fragments that differ only in H their own sizes, in place of one, moved some onsets by over 200 K, in several functionals alike. The model also assumes that H crowds only H, that bare metal atoms crowd only each other, that a co-reactant's own O, N, halogen, Si, B, Al or Zn species crowd only each other (but for O beside a halide or oxide precursor), and that all the rest crowd each other. In DFT's layers those groups do crowd each other. The assumption stands in for a real layer's defects and for reactions on top of it, so the groups' amounts can add up to more than a real face holds. One further run has a single group. Where a layer was calculated in two cells, and its lone fragment binds more strongly in the wider one than in the narrower, that gain is left out, as is any smaller repulsion."}, "checks_against_measurements": ["This model missed our pass mark against published processes (70% of each outcome right, and temperatures within 50 K, better than guessing their median and 75% in order). So did an earlier version, whose cases guided its changes. It ran at its own doses, on flat faces, and is fitted to no case, but wasn't built blind to any. Growth counted, self-limited or not, at any temperature that the paper tried, unless one foreign solid stayed favoured. The figures are rev-vdW-DF2's. Its new cases are too few for a pass. Of 6 processes that grew the metal, it grew it in 3, but all of those are just old cases with one more dose. In 6 that grew an oxide or a nitride, it grew no metal, but nothing else either. For 7 precursors, its temperatures of decomposition were a mean 219 K from the published ones (42% of the absolute temperature; +162 K with its sign), or 120 K (23%; +40 K) if their carbon can become graphite, against 85 K for guessing their median. Many of the published ones are only upper bounds, and one is disputed. On the old cases, which are no test of the changes, it grew the metal in 19 of the 24 that did (RPBE in 4, and rev-vdW-DF2 in 2 if every adsorbate crowds every other), and wrongly in 3 of the 11 that didn't. It was off by 78 K (16%; +58 K) in 18 lowest reported temperatures of growth, against 47 K for guessing, and by 267 K (50%; +255 K) in 8 of decomposition, or 126 K (24%; +37 K) with graphite, against 86 K. Temperatures outside 50 to 650 °C count as those ends, and without graphite 9 of the 15 precursors didn't decompose below 650 °C. Most of the processes that grew the metal burn the ligands of Ru, Rh or Ir, and none confirms the model's growth from a chloride, or of a silicide or an aluminide.", "The model also missed our pass mark on published processes for Co, Cu, Ni, Pt, W and four nitrides, with no silicide or aluminide among them. They were listed beforehand, but the model was then changed after runs on closely related cycles, and a few weren't calculated. In rev-vdW-DF2 it grew the metal in 13 of 15 that did (7 if every adsorbate crowds every other, and 4 in RPBE), though two of those were only a Cu precursor's own decomposition. The count stayed at 13 until more of nitrogen's steps were added, which made it 14, but that came after these results had been seen, so the gain is no test. It grew the metal in just 2 of 12 more that had been set aside as poorer tests. It grew a conducting nitride in 2 of 10 that did, and only from 450 °C. Of 28 that gave an oxide, another nitride or nothing, it wrongly grew the conductor in 11 (4 with that crowding), and nothing in 14. With O₂ or O₃ as the only co-reactant, all 12 processes of Co, Cu, Ni and W really gave oxides, but it gave the metal in 7. It was off by a mean 122 K (23% of the absolute temperature; +89 K with its sign) in 11 lowest reported temperatures of growth, most of all on the nitrides, against 79 K for guessing their median. In 11 temperatures of decomposition, many only bounds and none on Cu or Ni, it was off by 264 K (51%; +264 K), or 135 K (26%; +84 K) with graphite, against 66 K. Those figures count as 650 °C the 2 that didn't grow below that, and the 7 that didn't decompose (1 with graphite).", "Against the tabulated enthalpies of 26 whole reactions of 12 precursors (halides, carbonyls and RuO₄), for each molecule of precursor, the mean absolute error was 1.57 eV (47% of the mean size) in rev-vdW-DF2, 1.59 (47%) in r²SCAN+rVV10, 1.94 (57%) in optB88-vdW and 1.76 (52%) in RPBE. Every one was too far uphill in every method, so the methods' spread doesn't show this error. VASP repeated three of them in all but RPBE, and was a further 0.05 to 0.36 eV uphill (2% to 13% of the error). In rev-vdW-DF2, 93 differences between them of over 0.3 eV (5.1 on average) were 15% off, and 95% had the right sign. So rev-vdW-DF2 missed our pass mark (0.5 eV and 15%). For 3 that burn two precursors' ligands, the mean absolute error was 5.53 eV (8.9% of the mean size) in rev-vdW-DF2, 4.46 (7.1%) in r²SCAN+rVV10, 5.67 (9.1%) in optB88-vdW and 4.88 (7.8%) in RPBE. So rev-vdW-DF2 missed our pass mark (the same).", "Against 15 barriers of small molecules on Ru, Rh, Ir and NiAl, derived from measurements (three are those of functionals that match molecular beams, one of them RPBE), the mean absolute error was 0.41 eV (46% of the mean size) in rev-vdW-DF2, 0.50 (55%) in r²SCAN+rVV10, 0.35 (39%) in optB88-vdW and 0.16 (18%) in RPBE. On average rev-vdW-DF2 put the 7 from the gas 0.56 eV (77%) too low, the 5 splittings on the surface 0.29 eV (31%) too low and the 3 recombinations 0.28 eV (22%) too high. In rev-vdW-DF2, 29 differences between them of over 0.2 eV (0.87 on average) were 58% off, and 86% had the right sign. So rev-vdW-DF2 missed our pass mark (0.2 eV and 25%, with differences under 50% off and 85% right in sign). RPBE met it. Trends between faces are barely tested. No measured case had a halogen, a precursor or a large ligand, or was on Mo or a silicide.", "Against 9 binding energies of H, O and small molecules on Ru, Rh and Ir, derived from measurements, the mean absolute error was 0.33 eV (29% of the mean size) in rev-vdW-DF2, 0.49 (43%) in r²SCAN+rVV10, 0.33 (29%) in optB88-vdW and 0.29 (25%) in RPBE. In rev-vdW-DF2, all of them were too strong. RPBE's error is mostly that of NH₃ and two alkanes, which it binds too weakly or not at all. In rev-vdW-DF2, 7 differences between them of over 0.2 eV (0.61 on average) were 25% off, and 100% had the right sign. So rev-vdW-DF2 missed our pass mark (0.2 eV and 25%, with differences under 50% off and 85% right in sign). Trends between faces are barely tested. No measured case had a halogen, a precursor or a large ligand, or was on Mo or a compound."], "this_network": {"fragments": 90, "steps": {"with a saddle": 150, "with an estimated top": 4}, "layers": 18}, "how_steps_are_given": "Each functional's list is the reaction energy and the barrier (electronic, in eV), and log10 of the rate constant per second at 200, 300 and 400 °C. All are for the bare face, and count from reactants that lie apart, so crowding changes them. A rate is the constant times each reactant's coverage, and a landing's is for one site at its dose's pressure. The bonds and the prefactor are rev-vdW-DF2's, and the prefactor goes with the electronic barrier at 300 °C. The lists of fastest steps rank only scissions, chosen transfers and desorption, and not additions or most other reverse steps, which may be faster.", "cycle": {"simulation": "rev-vdW-DF2's at 300 °C", "outcome": "self-limited growth", "its last cycle's balance for each Ni atom, to two figures, without traces but with side reactions, which an endless supply of gas can make huge": "NiCp(NO)(g) + 1.2 H2(g) + 5.9 O2(g) → Ni(s) + 0.055 CpH(g) + 4.5 CO2(g) + 0.17 CO(g) + 0.48 N2(g) + 3.5 H2O(g)", "route": "One closed route along that cycle's net flows, for one unit of Ni. Others run beside it, so its net reaction needn't be the balance. On balance this route takes up no H2.", "net": {"reaction": "NiCp(NO)(g) + 23/4 O2(g) → Ni(s) + 5 CO2(g) + 1/2 N2(g) + 5/2 H2O(g)", "electronic energy, and free energy at 200, 300 and 400 °C with each gas at 1 bar, in eV": {"rev-vdW-DF2": [-26.32, -26.86, -27.01, -27.16], "r²SCAN+rVV10": [-26.34, -26.88, -27.02, -27.17], "optB88-vdW": [-26.42, -26.96, -27.11, -27.26], "RPBE": [-25.85, -26.38, -26.53, -26.68]}, "agreement": "The functionals agree on the sign at 300 °C, where they differ by up to 0.58 eV, or 2% of its mean size.", "by_other_methods": {"about": "Enthalpy at 298 K, partly from measurement. The gases and the solid's free atoms are in each method, in Gaussians, with rev-vdW-DF2's vibrations. The atoms condense by their elements' measured enthalpies of sublimation (CRC Handbook, 2000), and a compound forms from its elements in rev-vdW-DF2. It has no spin–orbit coupling, whose lowering of a heavy atom would put deposition further downhill. No rate or simulation uses it. Against the tabulated enthalpies of 12 reductions of gaseous halides and oxides by H₂, the mean absolute error was 0.46 eV (20% of the mean size) in ωB97M-V, 0.55 (23%) in ωB97M(2) and 0.35 (15%) in CCSD(T). So ωB97M-V missed our pass mark (0.5 eV and 15%). On the 26 reactions by which the slabs' methods were checked, the mean absolute error was 0.72 eV (21% of the mean size) in ωB97M-V, 0.85 (25%) in ωB97M(2) and 0.32 (9.4%) in CCSD(T). On the 3 that burn ligands, the mean absolute error was 1.68 eV (2.7% of the mean size) in ωB97M-V, 1.68 (2.7%) in ωB97M(2) and 0.32 (2.1%) in CCSD(T) (on the 1 that gave a value). No scored case had Rh or Ir. The double hybrid ωB97M(2) can break down on Ni and Co complexes: it gives 4.0 eV for Ni(CO)4 → Ni + 4 CO, over twice CCSD(T)'s 1.9. No scored case had Co.", "enthalpy_at_25_°C_eV": {"CCSD(T)": -28.03, "ωB97M-V": -28.92, "ωB97M(2)": -27.29}}}, "doses": [{"dose": "NiCp(NO)", "sum": "NiCp(NO)(g) → Ni(s) + CCHCCHC* + 3/2 H2(g) + 1/2 N2(g) + O*", "steps": [{"step": "NiCp(NO)(g) → NiCp(NO)*", "rev-vdW-DF2": [-2.17, 0.0, 3.8, 3.8, 3.7], "r²SCAN+rVV10": [-2.57, 0.0, 3.8, 3.8, 3.7], "optB88-vdW": [-2.23, 0.0, 3.8, 3.8, 3.7], "RPBE": [-0.56, 0.0, 3.8, 3.8, 3.6]}, {"step": "NiCp(NO)* → Ni(Cp)* + NO*", "rev-vdW-DF2": [-0.26, 0.44, 8.9, 9.7, 10.3], "r²SCAN+rVV10": [-0.06, 0.52, 8.1, 9.1, 9.7], "optB88-vdW": [-0.25, 0.44, 8.9, 9.7, 10.3], "RPBE": [-0.53, 0.38, 9.6, 10.3, 10.8], "bonds_at_the_saddle": "Ni–N 2.29 Å", "log10_prefactor": 13.6}, {"step": "Ni(Cp)* → Ni* + (Cp)*", "rev-vdW-DF2": [0.13, 0.41, 8.2, 8.8, 9.2], "r²SCAN+rVV10": [0.18, 0.49, 7.2, 8.0, 8.6], "optB88-vdW": [0.22, 0.5, 7.1, 7.9, 8.5], "RPBE": [0.79, 1.14, 0.3, 2.3, 3.7], "bonds_at_the_saddle": "Ni–C 2.63 Å", "log10_prefactor": 12.3}, {"step": "(Cp)* → CHCHCHCHCH*", "rev-vdW-DF2": [0.52, 0.9, 3.6, 5.2, 6.3], "r²SCAN+rVV10": [0.49, 0.91, 3.6, 5.1, 6.3], "optB88-vdW": [0.61, 0.97, 2.9, 4.6, 5.8], "RPBE": [0.7, 1.02, 2.4, 4.2, 5.4], "bonds_at_the_saddle": "C–C 2.04 Å", "log10_prefactor": 13.2}, {"step": "CHCHCHCHCH* → CHCHCCHCH* + H*", "rev-vdW-DF2": [-0.2, 0.35, 10.6, 11.0, 11.4], "r²SCAN+rVV10": [-0.29, 0.24, 11.8, 12.1, 12.2], "optB88-vdW": [-0.19, 0.39, 10.2, 10.7, 11.1], "RPBE": [-0.16, 0.39, 10.1, 10.7, 11.1], "bonds_at_the_saddle": "C–H 1.65 Å", "log10_prefactor": 14.1}, {"step": "CHCHCCHCH* → CHCHCCHC* + H*", "rev-vdW-DF2": [0.1, 0.72, 6.6, 7.8, 8.6], "r²SCAN+rVV10": [0.14, 0.75, 6.3, 7.5, 8.4], "optB88-vdW": [0.15, 0.77, 6.0, 7.3, 8.2], "RPBE": [0.17, 0.8, 5.7, 7.0, 7.9], "bonds_at_the_saddle": "C–H 1.79 Å", "log10_prefactor": 14.1}, {"step": "CHCHCCHC* → CCHCCHC* + H*", "rev-vdW-DF2": [0.12, 0.75, 6.4, 7.6, 8.4], "r²SCAN+rVV10": [0.19, 0.8, 5.8, 7.1, 8.0], "optB88-vdW": [0.17, 0.81, 5.8, 7.1, 8.0], "RPBE": [0.2, 0.84, 5.4, 6.8, 7.8], "bonds_at_the_saddle": "C–H 1.80 Å", "log10_prefactor": 14.2}, {"step": "NO* → N* + O*", "rev-vdW-DF2": [-1.03, 1.33, -0.9, 1.5, 3.2], "r²SCAN+rVV10": [-1.31, 1.22, 0.2, 2.4, 4.0], "optB88-vdW": [-1.06, 1.3, -0.6, 1.7, 3.4], "RPBE": [-0.76, 1.55, -3.2, -0.5, 1.5], "bonds_at_the_saddle": "N–O 1.67 Å", "log10_prefactor": 13.1}, {"step": "2 N* → N2*", "times": "1/2", "rev-vdW-DF2": [0.0, 1.95, -6.9, -3.3, -0.8], "r²SCAN+rVV10": [-0.1, 2.0, -7.4, -3.7, -1.1], "optB88-vdW": [-0.09, 1.96, -7.0, -3.4, -0.8], "RPBE": [-0.5, 1.91, -6.5, -2.9, -0.5], "bonds_at_the_saddle": "N–N 1.73 Å", "log10_prefactor": 13.9}, {"step": "N2* → N2(g)", "times": "1/2", "rev-vdW-DF2": [0.53, 0.53, 10.0, 10.9, 11.4], "r²SCAN+rVV10": [9.5, 10.4, 11.0], "optB88-vdW": [0.53, 0.53, 10.0, 10.9, 11.4], "RPBE": [0.09, 0.09, 13.0, 13.1, 13.1], "log10_prefactor": 15.6}, {"step": "2 H* → H2*, with no saddle by assumption", "times": "3/2", "note": "Many starts of H2* fell apart as they relaxed on the learned potential PET-MAD, so the simulation lets it split and rejoin with no saddle, beside any path that has one. DFT didn't test that.", "reaction_energy_eV": {"rev-vdW-DF2": 0.82, "r²SCAN+rVV10": 0.85, "optB88-vdW": 0.79, "RPBE": 0.76}}, {"step": "H2* → H2(g)", "times": "3/2", "rev-vdW-DF2": [0.26, 0.26, 11.8, 12.2, 12.4], "r²SCAN+rVV10": [0.35, 0.35, 10.9, 11.4, 11.7], "optB88-vdW": [0.2, 0.2, 12.5, 12.7, 12.9], "RPBE": [0.0, 0.0, 13.0, 13.1, 13.1], "log10_prefactor": 14.4}, {"step": "Ni* → Ni(s)", "reaction_energy_eV": {"rev-vdW-DF2": -1.17, "r²SCAN+rVV10": -1.26, "optB88-vdW": -1.11, "RPBE": -1.05}}]}, {"dose": "O2", "sum": "CCHCCHC* + 23/4 O2(g) → 5 CO2(g) + H2O(g) + 1/2 O*", "steps": [{"step": "CCHCCHC* → CCHC* + CHC*", "rev-vdW-DF2": [0.48, 1.47, -1.6, 1.1, 3.0], "r²SCAN+rVV10": [0.52, 1.54, -2.3, 0.5, 2.5], "optB88-vdW": [0.52, 1.48, -1.6, 1.1, 2.9], "RPBE": [0.51, 1.53, -2.2, 0.6, 2.6], "bonds_at_the_saddle": "C–C 2.15 Å", "log10_prefactor": 14.0}, {"step": "CCHC* → CHC* + C*", "rev-vdW-DF2": [0.23, 1.26, 0.3, 2.6, 4.2], "r²SCAN+rVV10": [0.21, 1.19, 1.1, 3.3, 4.8], "optB88-vdW": [0.25, 1.28, 0.1, 2.5, 4.1], "RPBE": [0.34, 1.33, -0.3, 2.1, 3.8], "bonds_at_the_saddle": "C–C 2.03 Å", "log10_prefactor": 13.8}, {"step": "O2(g) → O2*", "times": "23/4", "rev-vdW-DF2": [-1.67, 0.0, 5.2, 5.1, 5.1], "r²SCAN+rVV10": [-1.82, 0.0, 5.2, 5.1, 5.1], "optB88-vdW": [-1.73, 0.0, 5.2, 5.1, 5.1], "RPBE": [-0.91, 0.0, 5.2, 5.1, 5.1]}, {"step": "O2* → 2 O*, with no saddle by assumption", "times": "23/4", "note": "Many starts of O2* fell apart as they relaxed on the learned potential PET-MAD, so the simulation lets it split and rejoin with no saddle, beside any path that has one. DFT didn't test that.", "reaction_energy_eV": {"rev-vdW-DF2": -3.28, "r²SCAN+rVV10": -3.46, "optB88-vdW": -3.27, "RPBE": -3.09}}, {"step": "CHC* + O* → CHCO*", "times": "2", "rev-vdW-DF2": [0.09, 1.81, -5.9, -2.6, -0.2], "r²SCAN+rVV10": [0.19, 1.97, -7.6, -4.0, -1.4], "optB88-vdW": [0.12, 1.82, -6.0, -2.7, -0.3], "RPBE": [-0.1, 1.78, -5.6, -2.3, 0.0], "bonds_at_the_saddle": "C–O 1.85 Å", "log10_prefactor": 13.3}, {"step": "CHCO* → CO* + CH*", "times": "2", "rev-vdW-DF2": [-0.83, 0.31, 10.2, 10.8, 11.2], "r²SCAN+rVV10": [-0.58, 0.49, 8.3, 9.2, 9.8], "optB88-vdW": [-0.88, 0.3, 10.3, 10.9, 11.2], "RPBE": [-0.91, 0.24, 10.9, 11.4, 11.7], "bonds_at_the_saddle": "C–C 1.80 Å", "log10_prefactor": 13.5}, {"step": "CH* + O* → HCO*", "times": "2", "rev-vdW-DF2": [0.52, 1.46, -2.2, 0.5, 2.4], "r²SCAN+rVV10": [0.6, 1.5, -2.7, 0.2, 2.1], "optB88-vdW": [0.49, 1.47, -2.3, 0.4, 2.4], "RPBE": [0.38, 1.47, -2.3, 0.5, 2.4], "bonds_at_the_saddle": "C–O 1.78 Å", "log10_prefactor": 13.4}, {"step": "HCO* → CO* + H*", "times": "2", "rev-vdW-DF2": [-1.26, 0.21, 11.3, 11.7, 11.9], "r²SCAN+rVV10": [-1.22, 0.16, 11.8, 12.1, 12.2], "optB88-vdW": [-1.21, 0.25, 10.9, 11.3, 11.6], "RPBE": [-1.31, 0.22, 11.2, 11.6, 11.8], "bonds_at_the_saddle": "C–H 1.17 Å", "log10_prefactor": 13.5}, {"step": "C* + O* → CO*", "rev-vdW-DF2": [-1.17, 1.65, -4.0, -1.0, 1.2], "r²SCAN+rVV10": [-1.05, 1.74, -5.0, -1.8, 0.5], "optB88-vdW": [-1.19, 1.65, -4.0, -1.0, 1.2], "RPBE": [-1.51, 1.6, -3.4, -0.5, 1.6], "bonds_at_the_saddle": "C–O 1.83 Å", "log10_prefactor": 13.6}, {"step": "CO* + O* → CO2*", "times": "5", "rev-vdW-DF2": [1.13, 1.62, -3.8, -0.8, 1.4], "r²SCAN+rVV10": [1.22, 1.52, -2.7, 0.1, 2.1], "optB88-vdW": [1.07, 1.62, -3.7, -0.7, 1.4], "RPBE": [0.49, 1.59, -3.4, -0.5, 1.6], "bonds_at_the_saddle": "O–C 1.59 Å", "log10_prefactor": 13.5}, {"step": "CO2* → CO2(g)", "times": "5", "rev-vdW-DF2": [0.15, 0.15, 12.5, 12.6, 12.7], "r²SCAN+rVV10": [0.22, 0.22, 11.8, 12.0, 12.2], "optB88-vdW": [0.21, 0.21, 11.9, 12.1, 12.3], "RPBE": [-0.08, 0.0, 13.0, 13.1, 13.1], "log10_prefactor": 14.0}, {"step": "H* + O* → OH*", "times": "2", "rev-vdW-DF2": [0.22, 1.25, 1.0, 3.3, 4.9], "r²SCAN+rVV10": [0.03, 1.3, 0.5, 2.9, 4.5], "optB88-vdW": [0.19, 1.28, 0.8, 3.1, 4.7], "RPBE": [0.18, 1.23, 1.3, 3.5, 5.1], "bonds_at_the_saddle": "O–H 1.32 Å", "log10_prefactor": 14.3}, {"step": "2 OH* → H2O* + O*", "rev-vdW-DF2": [0.25, 7.3, 8.3, 9.1], "r²SCAN+rVV10": [0.7, 0.83, 4.8, 6.2, 7.3], "optB88-vdW": [0.26, 0.58, 7.4, 8.4, 9.1], "RPBE": [-0.01, 0.44, 8.9, 9.6, 10.2], "bonds_at_the_saddle": "O–H 1.65 Å, H–O 1.02 Å", "log10_prefactor": 13.5}, {"step": "H2O* → H2O(g)", "rev-vdW-DF2": [0.44, 0.44, 10.6, 11.2, 11.6], "r²SCAN+rVV10": [9.0, 9.9, 10.5], "optB88-vdW": [0.46, 0.46, 10.4, 11.0, 11.5], "RPBE": [0.05, 0.05, 13.0, 13.1, 13.1], "log10_prefactor": 15.1}]}, {"dose": "H2", "sum": "3/2 H2(g) + 3/2 O* → 3/2 H2O(g)", "steps": [{"step": "H2(g) → H2*", "times": "3/2", "rev-vdW-DF2": [-0.26, 0.0, 5.8, 5.7, 5.7], "r²SCAN+rVV10": [-0.35, 0.0, 5.8, 5.7, 5.7], "optB88-vdW": [-0.2, 0.0, 5.8, 5.7, 5.7], "RPBE": [0.0, 0.0, 4.2, 4.4, 4.5]}, {"step": "H2* → 2 H*, with no saddle by assumption", "times": "3/2", "note": "Many starts of H2* fell apart as they relaxed on the learned potential PET-MAD, so the simulation lets it split and rejoin with no saddle, beside any path that has one. DFT didn't test that.", "reaction_energy_eV": {"rev-vdW-DF2": -0.82, "r²SCAN+rVV10": -0.85, "optB88-vdW": -0.79, "RPBE": -0.76}}, {"step": "H* + O* → OH*", "times": "3", "values": "as above"}, {"step": "2 OH* → H2O* + O*", "times": "3/2", "values": "as above"}, {"step": "H2O* → H2O(g)", "times": "3/2", "values": "as above"}]}]}, "competing_reactions": {"fastest_steps_of_each_reactant_and_ligand": {"NiCp(NO)*": [{"step": "NiCp(NO)* → Ni(Cp)* + NO*", "values": "as above"}, {"step": "NiCp(NO)* → Ni(NO)* + (Cp)*", "note": "Its top isn't a converged saddle, but is held where a learned potential's was.", "rev-vdW-DF2": [-0.12, 6.8, 7.7, 8.4], "r²SCAN+rVV10": [-0.04, 0.76, 5.0, 6.3, 7.1], "optB88-vdW": [-0.01, 0.73, 5.3, 6.5, 7.3], "RPBE": [0.45, 1.37, -1.5, 0.9, 2.6], "log10_prefactor": 12.9}, {"step": "NiCp(NO)* → Ni(cyclo[CCHCHCHCH])(NO)* + H*", "rev-vdW-DF2": [-0.58, 0.76, 6.3, 7.5, 8.3], "r²SCAN+rVV10": [-0.47, 0.86, 5.3, 6.6, 7.6], "optB88-vdW": [-0.4, 0.89, 5.0, 6.4, 7.4], "RPBE": [0.21, 1.11, 2.7, 4.4, 5.7], "bonds_at_the_saddle": "C–H 1.61 Å", "log10_prefactor": 14.2}, {"step": "NiCp(NO)* → NiCp(NO)(g)", "rev-vdW-DF2": [2.17, 2.17, -5.4, -1.5, 1.2], "r²SCAN+rVV10": [2.57, 2.57, -9.6, -5.0, -1.7], "optB88-vdW": [2.23, 2.23, -6.1, -2.0, 0.8], "RPBE": [0.56, 0.56, 11.8, 12.7, 13.1], "log10_prefactor": 17.6}], "O2*": [{"step": "O2* → 2 O*", "rev-vdW-DF2": [-3.28, 0.04, 12.4, 12.4, 12.5], "r²SCAN+rVV10": [-3.46, 0.01, 12.7, 12.7, 12.7], "optB88-vdW": [-3.27, 0.04, 12.3, 12.4, 12.4], "RPBE": [-3.09, 0.07, 12.0, 12.1, 12.2], "bonds_at_the_saddle": "O–O 1.51 Å", "log10_prefactor": 12.7}, {"step": "O2* → O2(g)", "rev-vdW-DF2": [1.67, 1.67, -0.8, 2.2, 4.2], "r²SCAN+rVV10": [1.82, 1.82, -2.5, 0.8, 3.1], "optB88-vdW": [1.73, 1.73, -1.4, 1.7, 3.8], "RPBE": [0.91, 0.91, 7.3, 8.9, 10.0], "log10_prefactor": 16.9}], "H2*": [{"step": "H2* → 2 H*", "rev-vdW-DF2": [-0.82, 0.07, 13.0, 13.1, 13.1], "r²SCAN+rVV10": [-0.85, 0.07, 13.0, 13.1, 13.1], "optB88-vdW": [-0.79, 0.1, 12.8, 12.9, 12.9], "RPBE": [-0.76, 0.09, 12.9, 13.0, 13.0], "bonds_at_the_saddle": "H–H 1.13 Å", "log10_prefactor": 13.7}, {"step": "H2* → H2(g)", "values": "as above"}], "(Cp)*": [{"step": "(Cp)* → CHCHCHCHCH*", "values": "as above"}, {"step": "(Cp)* → cyclo[CCHCHCHCH]* + H*", "rev-vdW-DF2": [0.67, 1.19, 2.2, 4.2, 5.6], "r²SCAN+rVV10": [0.68, 1.25, 1.6, 3.7, 5.1], "optB88-vdW": [0.72, 1.24, 1.6, 3.7, 5.2], "RPBE": [0.74, 1.28, 1.2, 3.4, 4.9], "bonds_at_the_saddle": "C–H 1.89 Å", "log10_prefactor": 14.7}, {"step": "(Cp)* + O* → cyclo[CCHCHCHCH]* + OH*", "rev-vdW-DF2": [0.9, 1.54, -1.9, 0.7, 2.5], "r²SCAN+rVV10": [0.72, 1.34, 0.2, 2.5, 4.0], "optB88-vdW": [0.9, 1.58, -2.4, 0.3, 2.2], "RPBE": [0.92, 1.59, -2.5, 0.2, 2.2], "bonds_at_the_saddle": "C–H 1.52 Å, H–O 1.18 Å", "log10_prefactor": 14.2}], "NO*": [{"step": "NO* → N* + O*", "values": "as above"}, {"step": "NO* → NO(g)", "rev-vdW-DF2": [2.66, 2.66, -10.9, -6.1, -2.8], "r²SCAN+rVV10": [2.56, 2.56, -9.8, -5.2, -2.0], "optB88-vdW": [2.6, 2.6, -10.2, -5.5, -2.3], "RPBE": [1.96, 1.96, -3.5, 0.0, 2.5], "log10_prefactor": 17.3}]}, "the_precursor_alone": {"about": "One dose and purge of the precursor on the clean face at 400 °C, in rev-vdW-DF2's simulation.", "gases_given_off_less_taken_up_per_nm2": {"H2(g)": 4.8, "NiCp(NO)(g)": -3.5, "NO(g)": 3.5, "C2H2(g)": 0.11, "CO(g)": 0.035, "N2(g)": 0.014, "CpH(g)": 0.0079}, "left_on_each_nm2": {"CCHCHC*": 1.8, "CCHCCHC*": 0.94, "CCHC*": 0.83, "CHCCHC*": 0.72}, "one_of_its_routes": "NiCp(NO)(g) → Ni(s) + CCHCCHC* + 3/2 H2(g) + NO(g)", "steps": [{"step": "NiCp(NO)(g) → NiCp(NO)*", "values": "as above"}, {"step": "NiCp(NO)* → Ni(Cp)* + NO*", "values": "as above"}, {"step": "Ni(Cp)* → Ni* + (Cp)*", "values": "as above"}, {"step": "(Cp)* → CHCHCHCHCH*", "values": "as above"}, {"step": "CHCHCHCHCH* → CHCHCCHCH* + H*", "values": "as above"}, {"step": "CHCHCCHCH* → CHCHCCHC* + H*", "values": "as above"}, {"step": "CHCHCCHC* → CCHCCHC* + H*", "values": "as above"}, {"step": "NO* → NO(g)", "values": "as above"}, {"step": "2 H* → H2*, with no saddle by assumption", "times": "3/2", "values": "as above"}, {"step": "H2* → H2(g)", "times": "3/2", "values": "as above"}, {"step": "Ni* → Ni(s)", "values": "as above"}]}, "by_thermodynamics": {"about": "Each reactant's most favourable overall reaction by itself or with the film, whatever its rate, among the calculated solids and this network's gases, by rev-vdW-DF2's free energy at 300 °C.", "NiCp(NO)": {"reaction": "NiCp(NO)(g) → Ni(s) + 13/4 C(s) + 1/2 CO2(g) + 1/2 N2(g) + 5/4 CH4(g)", "electronic energy, and free energy at 200, 300 and 400 °C with each gas at 1 bar, in eV": {"rev-vdW-DF2": [-4.15, -4.89, -5.03, -5.16], "r²SCAN+rVV10": [-4.46, -5.2, -5.34, -5.47], "optB88-vdW": [-4.29, -5.02, -5.16, -5.29], "RPBE": [-3.62, -4.35, -4.49, -4.63]}, "agreement": "The functionals agree on the sign at 300 °C, where they differ by up to 0.85 eV, or 17% of its mean size."}, "O2": {"reaction": "2 Ni(s) + O2(g) → 2 NiO(s)", "electronic energy, and free energy at 200, 300 and 400 °C with each gas at 1 bar, in eV": {"rev-vdW-DF2": [-2.99, -2.14, -1.96, -1.79], "r²SCAN+rVV10": [-5.02, -4.16, -3.99, -3.82], "optB88-vdW": [-3.4, -2.54, -2.37, -2.2], "RPBE": [-2.08, -1.22, -1.05, -0.88]}, "agreement": "The functionals agree on the sign at 300 °C, where they differ by up to 2.94 eV, or 126% of its mean size."}, "H2": "none"}, "decomposition_in_the_gas": {"method": "Single points in Gaussian bases in our DFT code, on PBE0-D3(BJ) structures, for the single steps that a search with the learned potential OrbMol-v2 found likeliest. Saddles have transition-state theory's rates, and bonds that break without one a ceiling, from rejoining at every collision. The rates are for 10 Pa of the vapour in 100 Pa of N2, and are forward ones alone, so less is lost where the products rejoin. Surfaces, chains and routes of several steps aren't counted, and can be far faster. Against 5 measured rates of silanes' and aluminium alkyls' eliminations at high pressure, the rates were off by a mean factor of 18.1 in ωB97M-V, 19.8 in PBE0-D3(BJ) and 86.0 in r²SCAN-D4. As free-energy barriers, in ωB97M-V, 8 differences between them of over 0.2 eV (0.68 on average) were 29% off, and 100% had the right sign. So ωB97M-V missed our pass mark (tenfold, with differences under 50% off and 85% right in sign). No transition metal's rate was checked, nor the slowing at low pressure. These rates aren't in the simulation.", "NiCp(NO)": {"fastest_at_400_°C": "NiCp(NO) → NiCp + NO", "doubts": ["Some of these results are doubtful; see the notes after them."], "log10 of a ceiling on the calculated channels' forward rate per second at 200, 300 and 400 °C": {"ωB97M-V": [-5.5, -1.3, 1.3], "PBE0-D3(BJ)": [-10.2, -5.0, -1.4], "r²SCAN-D4": [-22.2, -14.8, -9.7], "ωB97M(2)": [-17.9, -11.3, -6.7], "CCSD(T)": [-17.3, -10.8, -6.3]}, "notes_on_the_results": {"doubts": ["ωB97M-V's energy of NiCp(NO) → NiCp + NO is 108 kJ/mol below CCSD(T)'s 351 (both electronic), so the main value is unsure."]}}, "O2": {"fastest_at_400_°C": "O2 → 2 O", "log10 of a ceiling on the calculated channels' forward rate per second at 200, 300 and 400 °C": {"ωB97M-V": [-48.3, -38.7, -32.0], "PBE0-D3(BJ)": [-49.1, -39.4, -32.5], "r²SCAN-D4": [-51.4, -41.2, -34.1], "ωB97M(2)": [-47.9, -38.4, -31.7], "CCSD(T)": [-45.8, -36.6, -30.2]}}, "H2": {"fastest_at_400_°C": "H2 → 2 H", "log10 of a ceiling on the calculated channels' forward rate per second at 200, 300 and 400 °C": {"ωB97M-V": [-39.8, -31.6, -25.8], "PBE0-D3(BJ)": [-38.0, -30.1, -24.5], "r²SCAN-D4": [-39.4, -31.3, -25.6], "ωB97M(2)": [-39.8, -31.6, -25.8], "CCSD(T)": [-40.2, -31.9, -26.1]}}}}, "simulated_growth": {"about": "Simulated every 25 °C. Growth is the metal's atoms a nm² in the last cycle, and counts from 0.15. It's unlimited, as in chemical vapour deposition, if it's over 30 or if a dose of the precursor by itself still deposits over a quarter as much after 200 to 1,900 s of it, on the shared steps, which lack any traps or routes that this cycle's add. That deposit may then still be changing, by tenfold or more. What one reactant deposits otherwise is named at about that share, and etching is a net loss of the metal. Such rates assume an endless supply of gas. Self-limited growth needn't be saturated, since the cycle may clear the residues that stop a reactant by itself. A window is where growth is self-limited, the metal's share of the deposit is within 9 at.% of the film's, the precursor doesn't go on depositing with its residues, and no foreign solid is named. One is named only if it's favoured at the end of every dose (in unlimited growth, of the precursor's), among the elements and the incomplete set of compounds, nearly all binary, that were calculated. The face also has to hold over one atom a nm² of each of its foreign elements, even if only in whole ligands, so a solid may be favoured within a window too. Of several, the one that gains most for each of its atoms is named, though another may be more stable. Where the cycles swing, and no solid passes that test in all of them, one that passes it in over half of them is named. All four functionals put every checked deposition from a halide, a carbonyl or RuO4 too far uphill, by about half of its enthalpy's mean size, so a lack of growth, or etching, may be false even where they agree.", "doubt": "With no Hubbard U, rev-vdW-DF2 forms NiO from its elements with a static energy of -1.50 eV, 40% less in size than r²SCAN+rVV10's -2.51, so it may miss an oxide. The precursor's carbon has no sink in the model's main runs, so any that stays shuts the face, and limits the growth by assumption. A lack of deposition by the precursor alone, or a window's upper end, is therefore no sign that it's stable. In the other limit, if its carbon can also become graphite with no barrier, which may be too easy, the precursor alone first goes on depositing at 300 °C in rev-vdW-DF2. Only bare C atoms and chains become graphite, so any other fragments can jam the face, and delay that by over 100 K. NiO leaves as fast as its vapour pressure in the model allows at 550 to 650 °C in RPBE. That rate is an upper bound, and the pressure can be several powers of ten off, so any etching, onset or end of growth there is unsure.", "rev-vdW-DF2": {"outcomes": {"50 to 150 °C": "no growth of Ni, with solid C favoured", "175 to 575 °C": "self-limited growth", "600 to 650 °C": "self-limited growth; the precursor by itself deposits more if its residues can form Ni3C (which is unstable to its elements at 300 °C, and so stands for an impure film)"}, "°C": [100, 150, 200, 250, 300, 350, 400], "Ni in a cycle": [0, 0.075, 0.79, 3.1, 3.8, 3.7, 4.0], "Ni from the precursor alone, with no sink for its carbon": [0, 0, 0, 0, 0, 0, 0.005], "Ni from the precursor alone, if its residues can form solids, and its carbon graphite, with no barrier": [0, 0, 0, 0.007, 2.0, 4.2, 8.6], "earlier_cycles_that_did_grow_where_the_last_doesn't,_if_ten_or_more": {"150 °C": 12}, "C left in broken ligands by its first dose": [7.3, 8.4, 10, 12, 14, 17, 17], "at_150_°C_where_the_cycles_give_no_growth": {"left_on_each_nm2": {"NO*": 7.6, "CCHC*": 0.73, "CO*": 0.13, "N*": 0.12}, "most_limiting_step": "NO* → N* + O*, in the dose and purge of H2. Its barrier on the bare face is 1.33 eV. Made ten times faster both ways, it raises the growth a few cycles later from 0.075 to 0.21, the most of 23 tried that pile up no residue. Over the last 20 of 200 more cycles the mean growth is 0.21 with that haste, and 0.075 without."}}, "r²SCAN+rVV10": {"outcomes": {"50 to 75 °C": "no growth of Ni, with solid NiO favoured", "100 °C": "no growth of Ni", "125 to 175 °C": "self-limited growth", "200 to 225 °C": "self-limited growth, with solid C favoured", "250 to 525 °C": "self-limited growth", "550 to 650 °C": "self-limited growth; the precursor by itself deposits more if its residues can form Ni3C (which is unstable to its elements at 300 °C, and so stands for an impure film)"}, "°C": [100, 150, 200, 250, 300, 350, 400], "Ni in a cycle": [0.0088, 2.5, 3.2, 4.7, 4.8, 3.9, 4.1], "Ni from the precursor alone, with no sink for its carbon": [0, 0, 0.0073, 0, 0, 0, 0.0079], "Ni from the precursor alone, if its residues can form solids, and its carbon graphite, with no barrier": [0, 0, 0.0084, 0, 4.9, 4.8, 15], "C left in broken ligands by its first dose": [7.8, 7.5, 8.3, 11, 18, 18, 18], "at_100_°C_where_the_cycles_give_no_growth": {"left_on_each_nm2": {"NO*": 9.5, "O*": 4.3, "H*": 3.7, "OH*": 0.32}, "most_limiting_step": "NO* → N* + O*, in the dose and purge of NiCp(NO). Its barrier on the bare face is 1.22 eV. Made ten times faster both ways, it raises the growth a few cycles later from 0.0088 to 0.25, the most of 14 tried that pile up no residue. Over the last 20 of 200 more cycles the mean growth is 0.25 with that haste, and 0.0088 without."}}, "optB88-vdW": {"outcomes": {"50 to 150 °C": "no growth of Ni, with solid C favoured", "175 to 200 °C": "self-limited growth, with solid C favoured", "225 to 575 °C": "self-limited growth", "600 to 650 °C": "self-limited growth; the precursor by itself deposits more if its residues can form Ni3C (which is unstable to its elements at 300 °C, and so stands for an impure film)"}, "°C": [100, 150, 200, 250, 300, 350, 400], "Ni in a cycle": [0, 0.14, 1.2, 3.0, 3.9, 3.8, 4.2], "Ni from the precursor alone, with no sink for its carbon": [0, 0, 0, 0, 0, 0, 0], "Ni from the precursor alone, if its residues can form solids, and its carbon graphite, with no barrier": [0, 0, 0, 0, 0.023, 4.1, 7.9], "C left in broken ligands by its first dose": [7.5, 9.2, 11, 12, 16, 18, 18], "at_150_°C_where_the_cycles_give_no_growth": {"left_on_each_nm2": {"NO*": 5.0, "CCHC*": 1.9, "O*": 0.6, "NH*": 0.27}}}, "RPBE": {"outcomes": {"50 to 200 °C": "no growth of Ni", "225 to 600 °C": "self-limited growth", "625 to 650 °C": "self-limited growth; the precursor by itself deposits more if its residues can form Ni3C (which is unstable to its elements at 300 °C, and so stands for an impure film)"}, "°C": [100, 150, 200, 250, 300, 350, 400], "Ni in a cycle": [0, 0.0091, 0.14, 0.76, 1.4, 2.1, 3.0], "Ni from the precursor alone, with no sink for its carbon": [0.0054, 0, 0, 0, 0, 0.018, 0.01], "the same if its residues can form solids": [0.0054, 0, 0, 0.013, 0, 0.028, 0.25], "Ni from the precursor alone, if its residues can form solids, and its carbon graphite, with no barrier": [0.0054, 0, 0.021, 0.036, 0.24, 1.7, 7.5], "earlier_cycles_that_did_grow_where_the_last_doesn't,_if_ten_or_more": {"200 °C": 13}, "C left in broken ligands by its first dose": [0.032, 0.86, 4.3, 4.9, 6.8, 9.4, 8.8], "at_200_°C_where_the_cycles_give_no_growth": {"left_on_each_nm2": {"NO*": 2.1, "N*": 0.71}, "most_limiting_step": "NO* → NO(g), in the dose and purge of O2. Its barrier on the bare face is 1.96 eV. Made ten times faster both ways, it raises the growth a few cycles later from 0.14 to 0.43, the most of 43 tried that pile up no residue. Over the last 20 of 200 more cycles the mean growth is 0.45 with that haste, and 0.14 without."}}, "rev-vdW-DF2, if every adsorbate crowds every other": {"50 to 75 °C": "no growth of Ni, with solid NiO favoured", "100 °C": "self-limited growth, with solid C favoured", "125 °C": "self-limited growth", "150 to 175 °C": "self-limited growth, with solid C favoured", "200 to 625 °C": "self-limited growth", "650 °C": "self-limited growth; the precursor by itself deposits more if its residues can form Ni3C (which is unstable to its elements at 300 °C, and so stands for an impure film)"}}, "one_simulated_cycle": {"about": "Cycle 3 of rev-vdW-DF2's simulation at 300 °C, on each nm². Only the largest amounts are given.", "doses": [{"dose": "NiCp(NO)", "gases_given_off_less_taken_up": {"H2(g)": 5.0, "NiCp(NO)(g)": -3.8, "N2(g)": 1.8, "CO(g)": 0.64, "CpH(g)": 0.21, "NO(g)": 0.15, "C2H2(g)": 0.008}, "left_after_its_purge": {"O*": 3.0, "CHCCHC*": 2.0, "CCHCCHC*": 1.6, "CCHC*": 0.43}}, {"dose": "O2", "gases_given_off_less_taken_up": {"O2(g)": -22, "CO2(g)": 17, "H2O(g)": 3.8, "H2(g)": 0.03}, "left_after_its_purge": {"O*": 9.5}}, {"dose": "H2", "gases_given_off_less_taken_up": {"H2(g)": -9.5, "H2O(g)": 9.5}, "left_after_its_purge": {}}]}, "simulated_window_up_to_400_°C": {"rev-vdW-DF2": "175 to 400 °C", "r²SCAN+rVV10": "125 to 175 and 250 to 400 °C", "optB88-vdW": "225 to 400 °C", "RPBE": "225 to 400 °C", "agreement": "All have one, and share 250 to 400 °C.", "rev-vdW-DF2, if every adsorbate crowds every other": "125 and 200 to 400 °C", "what the precursor's own deposition leaves of each window if its carbon can also become graphite with no barrier": {"rev-vdW-DF2": "175 to 275 °C", "r²SCAN+rVV10": "125 to 175 and 250 °C", "optB88-vdW": "225 to 300 °C", "RPBE": "225 to 300 °C"}, "caveat": "Within rev-vdW-DF2's window, a long dose of the precursor by itself favours solid C. It might go on decomposing on that solid, which the model can't show, so a real window may end far lower.", "solids_within_a_cycle": "At 300 °C rev-vdW-DF2 favours solid C after NiCp(NO), by 1.03 eV an atom; and NiO after O2, by 0.41 eV an atom. The model keeps such atoms on top, for another dose to remove, so a real film may be less pure, or that solid.", "self-limited growth, without the window's other conditions": {"rev-vdW-DF2": "175 to 400 °C", "r²SCAN+rVV10": "125 to 400 °C", "optB88-vdW": "175 to 400 °C", "RPBE": "225 to 400 °C"}}}